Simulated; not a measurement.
{"formula": "PtAg3", "space_group": "Pm-3m", "property": "Bader charges", "method": {"name": "r²SCAN, with Bader's analysis of the density", "program": "our DFT code", "known_error": "In our tests on over 100 crystals, our DFT code's and VASP's mean charges of an element differed by 0.01 e in the median, and by about 0.3 e at most, in perchlorates, where our DFT code's match a calculation with all the electrons."}, "notes": ["A Bader charge is not an oxidation state: in a salt it's usually smaller, and in an alloy it also counts how the atoms share the space.", "Our own script averages the atoms' charges, and gives any maximum of the density on a bond between two like atoms of a non-metal or metalloid to those atoms.", "Electrons between the atoms, as in an electride, count as an atom's unless the density has a maximum there.", "The values leave out spin–orbit coupling."], "caution": "The crystal's structure or ground state is in some doubt; see the notes after the results.", "values": {"mean_charges_e": {"Pt": -0.47, "Ag": 0.16}, "mean_basin_volumes_Å3": {"Pt": 19.5, "Ag": 15.7}}, "structure": {"cell": {"a": 4.051}, "sites": [["Pt", "1a", 0, 0, 0], ["Ag", "3c", 0, 0.5, 0.5]], "relaxed_in": "r²SCAN", "starting_structure": "a calculated one from the Materials Project"}, "ground_state": {"method": "r²SCAN", "program": "our DFT code", "energy_above_hull_meV_per_atom": 27, "magnetic_order": "none"}, "notes_on_the_results": {"notes": ["The remaining notes are on the crystal's structure and ground state.", "Learned potentials relaxed some other structures of this formula and put them higher, and DFT didn't calculate them, so one may still be lower."]}, "run_times": {"this_property": ["Our DFT code, r²SCAN single point with Bader charges (4 atoms, 3,456 k-points): 6 s on 4 vCPUs (AMD EPYC)."]}}